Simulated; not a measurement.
{"formula": "Tb6Br7", "space_group": "C2/m", "property": "altermagnetism and spin splitting", "method": {"name": "r²SCAN+rVV10", "program": "our DFT code", "known_error": "Its classing of a given order agreed with a second analysis for all 137 antiferromagnets in our tests, so it is as sure as the calculated order and structure."}, "notes": ["These values belong to the calculated collinear order, which may well not be the real one, and another order would have others.", "The remaining notes are on the crystal's structure and ground state.", "Tb is calculated as trivalent, with its 4f electrons held in the core, so their moment and levels are left out. Its PAW file is pslibrary's, regenerated with an added f projector that was set by agreement with VASP.", "Without a U, r²SCAN+rVV10 can turn an insulating oxide or halide with moments into a metal.", "r²SCAN+rVV10 can give a metal moments that are too large, or that the real one lacks, and can choose the wrong order."], "structure": {"cell": {"a": 21.132, "b": 3.791, "c": 11.585, "beta": 124.27}, "sites": [["Tb", "4i", 0.1788, 0, 0.858], ["Tb", "4i", 0.2711, 0, 0.3381], ["Tb", "4i", 0.3754, 0, 0.9425], ["Br", "2a", 0, 0, 0], ["Br", "4i", 0.1064, 0, 0.5548], ["Br", "4i", 0.3334, 0, 0.6537], ["Br", "4i", 0.4512, 0, 0.2345]], "relaxed_in": "r²SCAN+rVV10", "starting_structure": "a calculated one from the Materials Project"}, "values": {"is_altermagnet_without_4f_moments": false, "largest_spin_moment_within_a_sphere_without_4f_moments_μB": 0.28}, "ground_state": {"method": "r²SCAN+rVV10", "program": "our DFT code", "energy_above_hull_meV_per_atom": 58, "magnetic_order_without_4f_moments": "antiferromagnetic"}, "notes_on_the_results": {"notes": ["In the calculated order, spins are parallel out to 4.65 Å, and opposed in all of the Tb2–Tb2 pairs at 4.71 Å and in none of the Tb3–Tb3 pairs at 6.00 Å. An element's sites are numbered as they come in the structure. The real crystal's pattern can be another.", "It isn't an altermagnet, since a translation takes one spin's atoms to the other's, which makes the two spins' bands the same at every k-point. None of the orders that were searched is one.", "The class leaves out the moments of the 4f electrons that are held in the core, and so holds only while those have no order of their own. It has no other spins that could order above them, so the real order is theirs, and may be of another class."]}}